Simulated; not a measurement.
{"formula": "Sr3(BO3)2", "space_group": "Pnnm", "property": "large polarons", "method": {"name": "r²SCAN, by Fröhlich's model and Feynman's solution of it, from the band masses, the Born charges and the vibrations at Γ", "program": "dft", "known_error": "In our tests on six simple semiconductors and halides, the electrons' coupling lay within 20% of the value that follows from measurements in five (listed by Devreese, arXiv:cond-mat/0004497) and was half of it in CuCl (whose measured phonon we took from memory), and holes, edges of d or f bands and compounds of Pb, Bi or Po weren't tested."}, "notes": ["Masses are in electron masses, at the polar phonons' energy from each band edge, and α is the Fröhlich coupling. The model leaves out short-range forces, which can trap a carrier whatever its α.", "Here k is in the reciprocal vectors of the cell that is given.", "The remaining notes are on the crystal's structure and ground state.", "The gap in r²SCAN is typically 20 to 30% too narrow, by our tests."], "caution": "Some of these results are doubtful; see the notes after them.", "structure": {"cell": {"a": 5.011, "b": 6.572, "c": 9.711}, "sites": [["Sr", "2a", 0, 0, 0], ["Sr", "4f", 0, 0.5, 0.188], ["B", "4g", 0.4686, 0.2622, 0], ["O", "4g", 0.265, 0.6856, 0], ["O", "8h", 0.167, 0.7261, 0.377]], "relaxed_in": "r²SCAN", "starting_structure": "a guess, made by putting other elements into another crystal's structure, and relaxing or resizing it with learned potentials"}, "values": {"electron_frohlich_coupling": 2.85, "electron_polaron_binding_meV": 159, "electron_polaron_mass_m_e": 0.96, "hole_frohlich_coupling": 6.83, "hole_polaron_binding_meV": null, "hole_polaron_mass_m_e": null, "mean_longitudinal_polar_phonon_meV": 54}, "ground_state": {"method": "r²SCAN", "program": "dft", "energy_above_hull_meV_per_atom": 59, "magnetic_order": "none"}, "notes_on_the_results": {"notes": ["ε∞ is 2.82 and ε₀ is 8.30, and 1/ε∞ − 1/ε₀, as a mean over directions, is 0.234. The longitudinal polar modes that screen most lie between 37 and 159 meV. One mean stands for them only roughly.", "Electrons, at Γ: the conductivity mass is 0.53, and α uses ⟨√m⟩² = 0.53. Summed over the polar modes, α is 2.85, and with a mean phonon of 54 meV the length √(ħ/2mω) is 11.5 Å. The polaron is bound by 159 meV, and its mass is 0.96.", "Holes, at Γ: the conductivity mass is 2.6, and α uses ⟨√m⟩² = 3.1. Summed over the polar modes, α is 6.83, and with a mean phonon of 54 meV the length √(ħ/2mω) is 4.8 Å. The polaron is bound by 424 meV, and its mass is 120. With the band's anisotropy, the coupling is taken to add to the polaron's mass as α = 8.57 would in a round band. By direction and band, the masses run from about 1.2 to 6.8 or more, so one mass stands for them only roughly. The polaron's binding and mass count as no value, since so strongly coupled a carrier may well trap itself and hop, which a large polaron's model doesn't describe. Another valley at the zone-boundary point k = (0.5, 0.5, 0), 0.09 eV further from the gap, is left out.", "The remaining notes are on the crystal's structure and ground state.", "The crystal lies 59 meV per atom above another structure of this formula, a measured one (COD 1100067) in space group R-3c."]}, "run_times": {"this_property": ["r²SCAN DFPT Γ-point phonons, permittivity and Born charges with their ground state (22 atoms, 36 k-points, further k-points of its own for the field's response): 46 s on 16 vCPUs (Intel Xeon).", "r²SCAN single point with band energies (22 atoms, 36 k-points, bands at 56 k-points): 12 s on 16 vCPUs (Intel Xeon).", "r²SCAN single point with band energies, 3 runs (22 atoms, 36 k-points): from 12 s (bands at 11 k-points) to 13 s (bands at 14 k-points) on 4 vCPUs (Intel Xeon), summing to 37 s.", "Together these used 18 vCPU-minutes."]}}